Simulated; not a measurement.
{"formula": "ZrSeS2", "space_group": "P2_1/m", "property": "surface energy and band edges", "of": {"face": "(1 0 1)", "termination": "S, with ZrS at 1.70 Å, Se at 2.92 Å and S at 4.34 Å beneath it as cut"}, "method": {"name": "r²SCAN+rVV10 on a slab, with HSE06 for the band edges that are marked so", "program": "dft", "known_error": "In our tests on ten faces, ionisation energies were on average 0.4 eV off in HSE06 and 0.8 in r²SCAN, and up to 1.1 and 1.7 too low (MgO), and seven faces' affinities 0.3 and 0.4 eV off on average, and up to 0.9 and 1.2; the surface energy is untested."}, "notes": ["Layers, chains or molecules can stay where the learned potential left them, with forces under the limit, so the outer atoms' moves are unsure.", "The cut isn't flat, but goes round some atoms.", "The cut breaks 4.9 Zr–Se (2.84 Å) bonds per nm², for the two new faces together.", "The slab is bare and stoichiometric. A learned potential (PET-OMat) chose its cut and starting positions, from which r²SCAN+rVV10 relaxed it, with its middle held. A reconstruction may have been missed."], "caution": "The crystal's structure or ground state is in some doubt; see the notes after the results.", "values": {"surface_energy_J_per_m2": 0.44, "ionisation_energy_eV": 5.32, "electron_affinity_eV": 4.45, "ionisation_energy_hse06_eV": 5.53, "electron_affinity_hse06_eV": 4.25, "gap_at_face_eV": 0.87, "tensile_surface_stress_averaged_over_directions_N_per_m": 0.3, "outer_atoms_move_out_from_slab_middle_A": {"S": -0.1}}, "structure": {"cell": {"a": 5.345, "b": 3.687, "c": 9.122, "beta": 97.41}, "sites": [["Zr", "2e", 0.2139, 0.25, 0.3357], ["Se", "2e", 0.7367, 0.25, 0.4409], ["S", "2e", 0.0201, 0.25, 0.8316], ["S", "2e", 0.6325, 0.25, 0.8355]], "relaxed_in": "r²SCAN+rVV10", "starting_structure": "a calculated one from the Open Quantum Materials Database", "slab": {"atoms": 40, "thickness_A": 21.7, "surface_cell": {"a": 3.69, "b": 11.15, "gamma": 90.0}}}, "ground_state": {"method": "r²SCAN+rVV10", "program": "dft", "energy_above_hull_meV_per_atom": 54, "magnetic_order": "none"}, "notes_on_the_results": {"notes": ["Another cut of this face gives 0.39 J/m².", "The remaining notes are on the crystal's structure and ground state.", "The crystal lies 54 meV per atom above another structure of this formula, one from our own calculations in space group P2_1/m too but with its atoms arranged differently.", "At its size, the gap in r²SCAN+rVV10 is typically 20 to 40% too narrow, by our tests, and can be under half the real one."]}, "run_times": {"this_property": ["The learned potential PET-OMat, first guess at the structure, which DFT may not use (8 atoms): 10 s on 4 vCPUs (Intel Xeon).", "The learned potential PET-OMat, screening and relaxations of candidate slabs, 3 runs (at most 128 atoms): from 70 s (1 face) to 1.9 min (13 faces) on 16 vCPUs, summing to 4.3 min.", "r²SCAN+rVV10 relaxation in a fixed cell (16 atoms, 30 k-points, cell with vacuum, 4 steps): 24 s on 4 vCPUs (Intel Xeon).", "r²SCAN+rVV10 relaxation in a fixed cell, 9 runs (cell with vacuum): from 20 s (24 atoms, 30 k-points, 2 steps) to 55 s (48 atoms, 12 k-points, 5 steps) on 16 vCPUs (Intel Xeon), summing to 5.9 min.", "r²SCAN+rVV10 single point, 6 runs: from 15 s (8 atoms, 192 k-points) to 43 s (24 atoms, 10 k-points, cell with vacuum) on 4 vCPUs (Intel Xeon), summing to 2.3 min.", "r²SCAN+rVV10 single point, 12 runs (cell with vacuum): from 18 s (24 atoms, 24 k-points) to 70 s (40 atoms, 24 k-points) on 16 vCPUs (Intel Xeon), summing to 6.9 min.", "r²SCAN+rVV10 single point with band energies, 5 runs (cell with vacuum): from 30 s (24 atoms, 48 k-points, bands at 33 k-points) to 2.3 min (48 atoms, 16 k-points, bands at 21 k-points) on 16 vCPUs, summing to 6.7 min.", "r²SCAN+rVV10 single point with band energies, 2 runs (8 atoms, bands at 1 k-point): 8 s (80 k-points) and 10 s (120 k-points) on 4 vCPUs (Intel Xeon).", "HSE06 single point with band energies (8 atoms, 80 k-points, bands at 3 k-points): 24 s on 16 vCPUs (AMD EPYC).", "HSE06 single point, 5 runs (cell with vacuum): from 31 s (16 atoms, 15 k-points) to 2.7 min (32 atoms, 10 k-points) on 16 vCPUs (Intel Xeon), summing to 9.7 min.", "Together these used 9.2 vCPU-hours.", "These runs were for 5 cuts of its faces together."]}}